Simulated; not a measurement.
{"formula": "Sr8MgCu2", "space_group": "C2/m", "property": "orbital make-up of the electronic states", "method": {"name": "r²SCAN, with Löwdin's projections of the states", "program": "our DFT code", "known_error": "In our tests on 61 crystals, our DFT code and VASP agreed within 0.05 eV on a centre and 1 point on a share nine times in ten, but another choice of orbitals often changes a share by 10 to 60% of itself, and typically moves a centre by 0.1 eV, or by 0.3 for an early metal's d and 0.7 for a metal's p."}, "notes": ["Our DFT code projects the states on free atoms' orbitals, made orthogonal by Löwdin's method, and our own script averages over energy, so counts and shares are approximate.", "A shell's centre is the mean energy of the middle 80% of its filled states, over all its element's atoms, and its marks are the means around their 10% and 90% points. Its count includes its share of the bonds, so a formally empty shell has one too.", "Energies are from the Fermi level, and states are counted down to −12 eV. A shell may have gaps between its marks, so its centre is a mean and needn't be a level. Weight in a distant band can pull a mark far out, and the centre too.", "Densities of states are of both spins, and are converged to about 5%, except beside narrow peaks and in dips. Those at the Fermi level are averaged over about 0.1 eV, so beside a steep edge they take in its tail.", "The rest of the states lies in shells that aren't named, such as most elements' outer s, or in no orbital, as between the atoms. Most metals' empty p shells aren't projected on, so their neighbours' counts and shares take in part of that weight.", "The empty d shell of Sr is projected on for the shares, and not for the counts.", "The d shell of Sr is wide enough to take in part of the neighbours' states, so its weight at the Fermi level can be too high."], "values": {"filled_shells": {"Cu 3d": {"electrons_per_atom": 9.9, "centre_eV": -2.74, "lower_mark_eV": -2.8, "upper_mark_eV": -2.7}}, "states_at_the_fermi_level_per_eV_per_atom": 0.88, "mean_states_per_eV_per_atom_in_ranges_from_the_fermi_level": {"−1.5 to 0 eV": 0.64, "−0.3 to 0 eV": 0.97, "0 to 0.3 eV": 0.89, "0 to 1.5 eV": 1.19}, "shares_at_the_fermi_level_percent": {"Sr 4d": 73, "Cu 3d": 1, "the rest": 26}, "states_at_the_fermi_level_per_eV_per_atom_of_its_element": {"Sr 4d": 0.88, "Cu 3d": 0.051}}, "structure": {"cell": {"a": 10.097, "b": 14.653, "c": 6.327, "beta": 103.76}, "sites": [["Sr", "4g", 0, 0.2471, 0], ["Sr", "4i", 0.3787, 0, 0.2019], ["Sr", "8j", 0.1948, 0.1323, 0.5879], ["Mg", "2a", 0, 0, 0], ["Cu", "4h", 0, 0.3142, 0.5]], "relaxed_in": "r²SCAN", "starting_structure": "a calculated one from the Alexandria database"}, "ground_state": {"method": "r²SCAN", "program": "our DFT code", "energy_above_hull_meV_per_atom": 107, "magnetic_order": "none"}, "notes_on_the_results": {"notes": ["Within 1.5 eV of the Fermi level the density of states, per eV and atom and averaged over about 0.1 eV, is highest (1.62) at +0.90 eV. Within 1.5 eV of the Fermi level it is lowest (0.37) at −1.20 eV."]}, "run_times": {"this_property": ["Our DFT code, r²SCAN single point with density of states, 2 runs (11 atoms, 150 k-points, 704-point k-mesh for the density of states): 43 to 97 s each on 16 vCPUs.", "Of these, the runs added for the analysis of the shells (methods run: r²SCAN) used 11 vCPU-minutes.", "Of these, the runs added for the analysis of the Fermi level (methods run: r²SCAN) used 26 vCPU-minutes.", "A calculation may also rest on runs that weren't added for it."]}}